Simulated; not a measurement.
{"formula": "Ni3InSn5", "space_group": "P6/mmm", "property": "Bader charges", "method": {"name": "r²SCAN, with Bader's analysis of the density", "program": "our DFT code", "known_error": "In our tests on over 100 crystals, our DFT code's and VASP's mean charges of an element differed by 0.01 e in the median, and by about 0.3 e at most, in perchlorates, where our DFT code's match a calculation with all the electrons."}, "notes": ["Sites are numbered by element in the order of the structure's list, and are given only where an element's atoms differ by 0.05 e or more.", "A Bader charge is not an oxidation state: in a salt it's usually smaller, and in an alloy it also counts how the atoms share the space.", "Our own script averages the atoms' charges, and gives any maximum of the density on a bond between two like atoms of a non-metal or metalloid to those atoms.", "Electrons between the atoms, as in an electride, count as an atom's unless the density has a maximum there.", "The values leave out spin–orbit coupling.", "The remaining notes are on the crystal's structure and ground state.", "r²SCAN puts grey tin, the reference for Sn, about 0.1 eV per atom too far below white tin, the metal (against the real difference in Mehl et al., arXiv:2010.07168). So a metal's formation energy can be about 0.1 eV too high for each Sn atom, as our fit to measured intermetallics also finds, with a wide scatter. That changes its energy above the hull only where elemental Sn is a competing phase."], "structure": {"cell": {"a": 5.186, "c": 7.989}, "sites": [["Ni", "3f", 0.5, 0, 0], ["In", "1b", 0, 0, 0.5], ["Sn", "1a", 0, 0, 0], ["Sn", "4h", "1/3", "2/3", 0.2797]], "relaxed_in": "r²SCAN", "starting_structure": "a calculated one from the Open Quantum Materials Database"}, "values": {"mean_charges_e": {"Ni": -0.34, "In": 0.25, "Sn": 0.15}, "charges_of_unlike_sites_e": {"Sn1": 0.4, "Sn2": 0.09}, "mean_basin_volumes_Å3": {"Ni": 13.2, "In": 26.8, "Sn": 24.0}}, "ground_state": {"method": "r²SCAN", "program": "our DFT code", "energy_above_hull_meV_per_atom": 124, "magnetic_order": "none"}, "run_times": {"this_property": ["Our DFT code, r²SCAN single point with Bader charges (9 atoms, 600 k-points): 39 s on 4 vCPUs (Intel Xeon)."]}}